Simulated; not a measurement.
{"material": "amorphous SrTiO₃ on monolayer WS₂", "family": "amorphous insulators on monolayer channels", "design": {"channel": "WS2", "host": "Ti", "guest": "Sr", "share": 0.5, "nitrogen": 0}, "what": "one cell of amorphous SrTiO₃", "formula": "Sr21Ti21O63", "method": "Quenched from the melt with the learned potential PET-MAD, which also gave the vibrations, and relaxed with its cell in r²SCAN (our DFT code). The gap with vibrations is from one snapshot, so its difference from the gap at rest is noisy. A gap is at Γ. It passes over one filled level for every 20 anions, and up to as many empty ones that are spread over fewer than ten atoms. The optical permittivity is from r²SCAN in VASP.", "check_against_measurements": {"summary": "This method failed its check, against 20 barriers for holes by photoemission on MoS₂ and WS₂ of one or more layers. A change of insulator was 1.31 eV off (root mean square), where 0.5 was allowed and predicting no change gives 1.28. The values were 1.0 eV off, and the worst, one each of TiO₂ and ZnO, 2.5 eV. Three changes of channel on silica were 0.95 eV off, against 0.57. Six conduction edges by internal photoemission were from 0.4 eV too low to 1.4 eV too high. These figures are from before hydrogen was tethered to the anions in the melt. The channel's gap, which the barrier for electrons subtracts, is unchecked, as are the density, the permittivity and the bonds.", "properties": {}}, "caveats": ["By our own rule, a cell is partly crystallised if its cations' strongest Bragg peak is over half a perfect crystal's. Glassy ones have 0.15 to 0.4 of it, and some lie between.", "The hybrid's gaps of these glasses can miss those of real films by about 2 eV either way. Silica's is 9.9 eV against a measured 8.9 (Afanas'ev and Stesmans, 2000)."], "quench_ps": 13.8, "partly_crystallised": false, "density_g_cm3": 3.804, "optical_permittivity_zz": 3.48, "gap_ev": {"r2scan": 3.809, "hse06": 4.995, "dielectric_dependent_pbe0": 6.03, "dielectric_dependent_pbe0_with_vibrations": 5.505}, "cations": {"Sr": {"anions_around": 6.619, "median_bond_angstrom": 2.582}, "Ti": {"anions_around": 4.81, "median_bond_angstrom": 1.875}}, "largest_force_left_ev_angstrom": 0.032, "structure_from_learned_potential": {"lattice_angstrom": [[11.945, 0.0, 0.0], [0.0, 11.945, 0.0], [0.0, 0.0, 11.945]], "sites_fractional": [["O", 0.2275, 0.6272, 0.8437], ["O", 0.3193, 0.4192, 0.9117], ["O", 0.8251, 0.8035, 0.8208], ["O", 0.0549, 0.7573, 0.9314], ["O", 0.5553, 0.4277, 0.8664], ["O", 0.8289, 0.7588, 0.4448], ["Ti", 0.8815, 0.2091, 0.0707], ["Ti", 0.1462, 0.9701, 0.4468], ["Ti", 0.4733, 0.8639, 0.6815], ["O", 0.9099, 0.4495, 0.3826], ["Sr", 0.7298, 0.2287, 0.435], ["O", 0.192, 0.0358, 0.8605], ["O", 0.4298, 0.3759, 0.137], ["Ti", 0.4389, 0.0519, 0.4334], ["Ti", 0.2324, 0.7056, 0.7175], ["O", 0.7923, 0.0644, 0.3326], ["Sr", 0.8912, 0.6172, 0.8823], ["Ti", 0.4231, 0.1579, 0.0646], ["O", 0.9396, 0.8979, 0.2589], ["O", 0.0948, 0.7096, 0.1421], ["Sr", 0.2216, 0.3892, 0.0827], ["Sr", 0.9558, 0.5556, 0.1751], ["Sr", 0.2576, 0.964, 0.1788], ["O", 0.0869, 0.048, 0.3318], ["O", 0.4579, 0.8906, 0.5352], ["O", 0.384, 0.7359, 0.6878], ["Sr", 0.3031, 0.1253, 0.7092], ["O", 0.8211, 0.6641, 0.076], ["O", 0.4099, 0.9661, 0.78], ["O", 0.4313, 0.9998, 0.0524], ["Sr", 0.6536, 0.0064, 0.1772], ["O", 0.6576, 0.7994, 0.2214], ["O", 0.6902, 0.8461, 0.0032], ["O", 0.5752, 0.6049, 0.0913], ["Ti", 0.6787, 0.7943, 0.8524], ["O", 0.9958, 0.9117, 0.4962], ["Sr", 0.6366, 0.5278, 0.7045], ["O", 0.9861, 0.6545, 0.3554], ["O", 0.9367, 0.2167, 0.3888], ["Sr", 0.036, 0.2178, 0.5769], ["O", 0.0194, 0.4317, 0.6328], ["O", 0.4168, 0.2011, 0.3521], ["O", 0.5998, 0.423, 0.5285], ["Ti", 0.6781, 0.7179, 0.0999], ["Sr", 0.2059, 0.2148, 0.328], ["Sr", 0.1929, 0.4257, 0.744], ["Sr", 0.4047, 0.3227, 0.5225], ["O", 0.1388, 0.8321, 0.7293], ["O", 0.9957, 0.1924, 0.1907], ["O", 0.8247, 0.2916, 0.6053], ["Ti", 0.8722, 0.4321, 0.6332], ["O", 0.2886, 0.174, 0.1292], ["Sr", 0.344, 0.7245, 0.4708], ["Ti", 0.5861, 0.4944, 0.4002], ["O", 0.205, 0.3173, 0.5024], ["O", 0.6195, 0.8356, 0.7057], ["O", 0.8217, 0.4488, 0.776], ["O", 0.1325, 0.2322, 0.7695], ["O", 0.6301, 0.3567, 0.2948], ["O", 0.7208, 0.571, 0.3407], ["O", 0.5614, 0.0066, 0.3636], ["O", 0.379, 0.3287, 0.7169], ["Ti", 0.1316, 0.8892, 0.8754], ["Sr", 0.634, 0.8154, 0.4185], ["O", 0.0652, 0.5278, 0.9963], ["O", 0.2408, 0.5945, 0.3347], ["O", 0.4902, 0.8033, 0.9054], ["O", 0.4543, 0.1252, 0.5619], ["Ti", 0.9262, 0.0656, 0.2729], ["O", 0.7507, 0.2368, 0.0002], ["Sr", 0.9063, 0.8643, 0.0465], ["Ti", 0.396, 0.912, 0.9266], ["O", 0.1426, 0.8126, 0.3854], ["Ti", 0.054, 0.1263, 0.8429], ["O", 0.1653, 0.054, 0.5666], ["O", 0.9727, 0.2126, 0.9459], ["O", 0.4382, 0.1982, 0.9178], ["Ti", 0.1849, 0.7153, 0.2688], ["Ti", 0.9569, 0.3256, 0.2828], ["O", 0.9463, 0.1073, 0.7349], ["O", 0.4444, 0.434, 0.354], ["Sr", 0.8035, 0.241, 0.8088], ["O", 0.2066, 0.6136, 0.6057], ["Ti", 0.4315, 0.3406, 0.8559], ["O", 0.2977, 0.9946, 0.384], ["O", 0.2604, 0.85, 0.9688], ["O", 0.6677, 0.6486, 0.8632], ["O", 0.3155, 0.7806, 0.2396], ["O", 0.5425, 0.1873, 0.154], ["Sr", 0.1148, 0.491, 0.4525], ["Sr", 0.9362, 0.9091, 0.6889], ["Ti", 0.9615, 0.8125, 0.3837], ["Sr", 0.4376, 0.6026, 0.932], ["O", 0.8619, 0.3541, 0.1582], ["Sr", 0.4177, 0.5942, 0.2215], ["Ti", 0.1538, 0.6478, 0.001], ["O", 0.0948, 0.3855, 0.2588], ["O", 0.0021, 0.9664, 0.8964], ["O", 0.281, 0.596, 0.0694], ["Ti", 0.4866, 0.3082, 0.2608], ["Sr", 0.655, 0.3977, 0.0785], ["O", 0.8546, 0.0601, 0.1197], ["Ti", 0.8432, 0.5939, 0.4212], ["O", 0.5199, 0.6339, 0.4218], ["O", 0.8073, 0.5604, 0.5685]]}, "structure_after_r2scan": {"lattice_angstrom": [[11.829, -0.182, -0.029], [-0.182, 11.773, -0.174], [-0.029, -0.174, 12.082]], "sites_fractional": [["O", 0.2257, 0.6274, 0.8446], ["O", 0.3102, 0.4166, 0.9077], ["O", 0.8314, 0.8048, 0.8331], ["O", 0.0527, 0.7535, 0.9338], ["O", 0.5537, 0.4232, 0.8994], ["O", 0.841, 0.7669, 0.4777], ["Ti", 0.884, 0.2028, 0.0659], ["Ti", 0.1573, 0.9782, 0.4312], ["Ti", 0.4844, 0.8747, 0.6846], ["O", 0.8952, 0.4435, 0.3805], ["Sr", 0.74, 0.2587, 0.4238], ["O", 0.1757, 0.0136, 0.7983], ["O", 0.4094, 0.3493, 0.1354], ["Ti", 0.4497, 0.0462, 0.4353], ["Ti", 0.2269, 0.7058, 0.7187], ["O", 0.8011, 0.0937, 0.3222], ["Sr", 0.8829, 0.6098, 0.882], ["Ti", 0.4171, 0.1723, 0.0709], ["O", 0.9271, 0.8966, 0.27], ["O", 0.0839, 0.7041, 0.1416], ["Sr", 0.193, 0.3673, 0.063], ["Sr", 0.9404, 0.5541, 0.178], ["Sr", 0.2631, 0.9596, 0.1708], ["O", 0.1092, 0.0394, 0.3044], ["O", 0.476, 0.8978, 0.5393], ["O", 0.376, 0.7572, 0.6871], ["Sr", 0.3092, 0.129, 0.6985], ["O", 0.8093, 0.6513, 0.0714], ["O", 0.4286, 0.9863, 0.7799], ["O", 0.4454, 0.0091, 0.0547], ["Sr", 0.6536, 0.0121, 0.1722], ["O", 0.6701, 0.8045, 0.2217], ["O", 0.6886, 0.8437, 0.005], ["O", 0.5585, 0.6112, 0.0948], ["Ti", 0.6805, 0.7946, 0.8527], ["O", 0.0053, 0.9376, 0.4916], ["Sr", 0.6224, 0.4922, 0.7207], ["O", 0.9761, 0.6554, 0.3587], ["O", 0.9748, 0.2207, 0.3877], ["Sr", 0.0354, 0.211, 0.583], ["O", 0.0181, 0.426, 0.6454], ["O", 0.4171, 0.1944, 0.3508], ["O", 0.5952, 0.4387, 0.5237], ["Ti", 0.6725, 0.7185, 0.1003], ["Sr", 0.2036, 0.2262, 0.3367], ["Sr", 0.204, 0.4251, 0.7294], ["Sr", 0.4094, 0.3244, 0.5223], ["O", 0.1149, 0.8091, 0.7311], ["O", 0.0032, 0.1943, 0.1843], ["O", 0.8232, 0.2818, 0.6052], ["Ti", 0.8703, 0.4251, 0.6455], ["O", 0.279, 0.1623, 0.1283], ["Sr", 0.3383, 0.7436, 0.4694], ["Ti", 0.5766, 0.5062, 0.3964], ["O", 0.2088, 0.3336, 0.5215], ["O", 0.6326, 0.851, 0.7124], ["O", 0.8116, 0.4323, 0.7846], ["O", 0.1383, 0.2307, 0.7753], ["O", 0.6256, 0.3762, 0.2904], ["O", 0.7172, 0.5909, 0.3587], ["O", 0.5717, 0.0069, 0.3622], ["O", 0.4123, 0.3443, 0.7186], ["Ti", 0.1321, 0.8864, 0.8811], ["Sr", 0.6424, 0.812, 0.4147], ["O", 0.0472, 0.5181, 0.9952], ["O", 0.2295, 0.5955, 0.3391], ["O", 0.4931, 0.8117, 0.8975], ["O", 0.4663, 0.132, 0.5589], ["Ti", 0.9341, 0.0679, 0.2665], ["O", 0.7497, 0.2195, 0.9968], ["Sr", 0.9092, 0.8579, 0.0518], ["Ti", 0.4109, 0.9297, 0.9227], ["O", 0.135, 0.8107, 0.3896], ["Ti", 0.0594, 0.1155, 0.839], ["O", 0.1889, 0.0878, 0.53], ["O", 0.9738, 0.2113, 0.9433], ["O", 0.4146, 0.1934, 0.9208], ["Ti", 0.1736, 0.7117, 0.27], ["Ti", 0.9635, 0.3246, 0.2792], ["O", 0.9478, 0.0842, 0.739], ["O", 0.4343, 0.4309, 0.3518], ["Sr", 0.8049, 0.2194, 0.8081], ["O", 0.2083, 0.6106, 0.605], ["Ti", 0.4281, 0.3392, 0.8663], ["O", 0.3138, 0.9649, 0.3873], ["O", 0.2684, 0.8733, 0.9606], ["O", 0.6598, 0.6459, 0.8496], ["O", 0.3052, 0.7741, 0.2341], ["O", 0.5494, 0.1955, 0.1559], ["Sr", 0.1089, 0.4934, 0.4608], ["Sr", 0.9236, 0.881, 0.6684], ["Ti", 0.9624, 0.8198, 0.3925], ["Sr", 0.4292, 0.6084, 0.935], ["O", 0.8617, 0.3471, 0.1553], ["Sr", 0.3985, 0.5841, 0.2208], ["Ti", 0.1422, 0.6377, 0.0008], ["O", 0.0961, 0.3958, 0.2574], ["O", 0.0389, 0.9831, 0.9494], ["O", 0.2677, 0.5846, 0.0662], ["Ti", 0.4827, 0.3051, 0.2618], ["Sr", 0.6594, 0.3877, 0.0782], ["O", 0.8608, 0.0523, 0.1183], ["Ti", 0.845, 0.5938, 0.4342], ["O", 0.5054, 0.6434, 0.4085], ["O", 0.8194, 0.556, 0.5809]]}, "run_times": ["r²SCAN and HSE06 on the channel in our DFT code, 2 runs (3 to 12 atoms): 22 to 28 s each on 16 vCPUs (AMD EPYC, Intel Xeon).", "melt, quench and vibrations of the glass with PET-MAD, 6 runs (105 atoms): 3,037 to 3,179 s each on 4 vCPUs (AMD EPYC).", "r²SCAN relaxation of the glass in our DFT code, 6 runs (105 atoms): 158 to 1,038 s each on 16 vCPUs (AMD EPYC, Intel Xeon).", "levels of the glass in our DFT code, once with HSE06 and twice with dielectric-dependent PBE0, 6 runs (105 atoms): 430 to 1,844 s each on 16 vCPUs (AMD EPYC, Intel Xeon).", "melt and quench of the film with PET-MAD, 16 runs (127 atoms): 1,414 to 2,764 s each on 4 vCPUs (AMD EPYC, Intel Xeon).", "relaxation of the sheet on the film with PET-MAD and D3, 16 runs (163 atoms): 468 to 763 s each on 4 vCPUs (AMD EPYC).", "r²SCAN+rVV10 relaxation of the stack in our DFT code, 16 runs (163 atoms): 71 to 188 s each on 16 vCPUs (AMD EPYC, Intel Xeon)."]}